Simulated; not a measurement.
{"formula": "P2Se", "space_group": "P2_1/m", "property": "phonon spectrum", "method": {"name": "harmonic phonons by finite displacements in r²SCAN+rVV10", "program": "The DFT code for the forces and phonopy 4.13 for the interpolation, with our own scripts for the force constants and sums", "known_error": "In our tests of r²SCAN on insulators without moments, the highest optical frequency at Γ, without any longitudinal shift, was typically 1.3% from the measured one (91 crystals) and the entropy at 298 K 1.2% (62), with nine in ten within about 6 and 4%, but one soft polar mode was 30% too low."}, "notes": ["The force constants are from frozen waves at 8 distinct wavevectors, on a superlattice that is at least 6 Å across.", "The LO–TO splitting is from Born charges and ε∞ found by perturbation theory with r²SCAN.", "The sums over the modes are given whether or not the crystal survives to each temperature, and leave out anharmonicity and thermal expansion.", "An instability between the calculated wavevectors could be missed, as could a weak one to a uniform strain.", "The Debye temperature is that of a Debye spectrum with the same mean frequency, and can lie far from the usual one, which rests on the sound waves.", "The dispersion's lines are in the reciprocal axes of the conventional cell, and run from Γ up to the wave that doubles the primitive cell. A point with * is interpolated, which is least sure for the lowest branches, and can make a real mode imaginary. At ζ = 0 the longitudinal modes have their shift for that direction. On a superlattice under 10 Å across, a low mode with * can be off by half or more, as one was in our test of HfVGe. Here the interpolation may well make the lowest modes too soft.", "Wavevectors q are in the reciprocal axes of the conventional cell."], "caution": "Some of these results are doubtful; see the notes after them.", "structure": {"cell": {"a": 5.28, "b": 3.391, "c": 7.475, "beta": 107.5}, "sites": [["P", "2e", 0.0317, 0.25, 0.1048], ["P", "2e", 0.6186, 0.25, 0.133], ["Se", "2e", 0.311, 0.25, 0.6459]], "relaxed_in": "r²SCAN+rVV10", "starting_structure": "a calculated one from the Alexandria database"}, "values": {"has_imaginary_modes": false, "highest_frequency_cm-1": 461, "optical_frequencies_at_gamma_cm-1": [80, 95, 127, 133, 158, 166, 225, 248, 264, 358, 378, 392, 395, 439, 459], "frequencies_at_zone_boundary_cm-1": {"q = (0, 0, 1/2)": [31, 38, 48, 70, 98, 122, 128, 159, 166, 224, 246, 268, 360, 374, 391, 398, 435, 459], "q = (1/2, 0, 1/2)": [41, 52, 84, 98, 99, 106, 141, 159, 181, 189, 240, 270, 375, 392, 396, 407, 447, 461], "q = (1/2, 0, 0)": [46, 62, 87, 91, 98, 98, 141, 158, 181, 185, 242, 271, 380, 396, 396, 404, 443, 458], "q = (1/2, 1/2, 1/2)": [63, 63, 139, 139, 146, 146, 168, 168, 206, 206, 286, 286, 355, 355, 389, 389, 428, 428], "q = (1/2, 1/2, 0)": [66, 66, 139, 139, 150, 150, 166, 166, 205, 205, 287, 287, 362, 362, 389, 389, 425, 425], "q = (0, 1/2, 0)": [73, 73, 133, 133, 154, 154, 170, 170, 210, 210, 289, 289, 350, 350, 379, 379, 415, 415], "q = (0, 1/2, 1/2)": [73, 73, 136, 136, 152, 152, 167, 167, 212, 212, 289, 289, 352, 352, 378, 378, 413, 413]}, "dispersion_cm-1": {"(ζ, 0, 0)": {"ζ = 0": [0, 0, 0, 80, 97, 127, 133, 158, 166, 225, 248, 264, 359, 378, 392, 395, 439, 459], "ζ = 1/8*": [18, 26, 29, 80, 101, 125, 129, 158, 168, 220, 247, 266, 364, 380, 392, 396, 439, 459], "ζ = 1/4*": [33, 48, 51, 81, 114, 118, 120, 158, 172, 208, 244, 268, 373, 387, 394, 398, 440, 459], "ζ = 3/8*": [43, 58, 73, 86, 107, 108, 132, 158, 177, 195, 242, 270, 379, 394, 395, 402, 442, 458], "ζ = 1/2": [46, 62, 87, 91, 98, 98, 141, 158, 181, 185, 242, 271, 380, 396, 396, 404, 443, 458]}, "(0, ζ, 0)": {"ζ = 0": [0, 0, 0, 80, 95, 127, 133, 158, 166, 225, 248, 319, 358, 378, 392, 395, 439, 459], "ζ = 1/8*": [11, 41, 74, 86, 98, 125, 132, 167, 178, 221, 269, 325, 357, 370, 384, 397, 431, 451], "ζ = 1/4*": [43, 76, 78, 113, 116, 137, 140, 176, 205, 213, 302, 335, 344, 352, 371, 405, 410, 432], "ζ = 3/8*": [65, 76, 111, 119, 139, 148, 166, 187, 188, 226, 302, 310, 338, 352, 374, 388, 412, 420], "ζ = 1/2": [73, 73, 133, 133, 154, 154, 170, 170, 210, 210, 289, 289, 350, 350, 379, 379, 415, 415]}, "(0, 0, ζ)": {"ζ = 0": [0, 0, 0, 80, 95, 127, 133, 158, 166, 225, 248, 264, 360, 378, 392, 396, 439, 459], "ζ = 1/8*": [11, 14, 17, 79, 96, 126, 132, 158, 166, 225, 248, 265, 360, 377, 391, 396, 438, 459], "ζ = 1/4*": [21, 27, 32, 76, 97, 124, 131, 159, 166, 225, 247, 266, 360, 376, 391, 397, 437, 459], "ζ = 3/8*": [28, 35, 43, 72, 98, 123, 129, 159, 166, 224, 247, 268, 360, 375, 391, 398, 435, 459], "ζ = 1/2": [31, 38, 48, 70, 98, 122, 128, 159, 166, 224, 246, 268, 360, 374, 391, 398, 435, 459]}}, "density_of_states": {"bin_width_cm-1": 25, "percent_of_modes": [0, 3, 9, 5, 8, 10, 9, 6, 5, 1, 1, 4, 4, 4, 7, 10, 7, 5, 2]}, "mean_frequency_cm-1": 236, "mean_frequency_by_element_cm-1": {"P": 286, "Se": 136}, "debye_temperature_of_the_mean_frequency_K": 453, "widest_gap_cm-1": 13, "branch_groups": [{"branches": 10, "range_cm-1": [0, 227], "kinetic_energy_percent": {"Se": 52, "P": 48}}, {"branches": 8, "range_cm-1": [240, 461], "kinetic_energy_percent": {"P": 90}}], "zero_point_energy_meV_per_atom": 43.9, "vibrational_free_energy_meV_per_atom": {"50 K": 43, "100 K": 40, "200 K": 25, "298 K": 0, "600 K": -116, "1000 K": -328}, "vibrational_entropy_J_per_K_mol_atoms": {"50 K": 3.1, "100 K": 9.1, "200 K": 20.0, "298 K": 28.2, "600 K": 44.4, "1000 K": 56.9}, "isochoric_heat_capacity_J_per_K_mol_atoms": {"50 K": 5.6, "100 K": 12.0, "200 K": 19.1, "298 K": 21.9, "600 K": 24.1, "1000 K": 24.6}, "isochoric_specific_heat_at_298_K_J_per_g_K": 0.466, "mean_on_site_force_constant_N_per_m": {"P": 175, "Se": 121}, "rms_displacement_along_one_axis_at_298_K_Å": null, "rms_displacement_along_one_axis_at_0_K_Å": {"P": 0.051, "Se": 0.047}, "rms_displacement_by_axis_at_298_K_Å": null}, "ground_state": {"method": "r²SCAN+rVV10", "program": "dft", "energy_above_hull_meV_per_atom": 38, "magnetic_order": "none"}, "notes_on_the_results": {"notes": ["The optical frequencies at Γ are without the shift of the longitudinal modes, which takes none above the highest.", "The zone's boundary is listed only where a wave doubles the cell. The softest mode there has 54% of its kinetic energy on Se and 46% on P, and moves the atoms mostly along a.", "In the interpolation, a few waves near zero frequency give 27% of the atoms' mass-weighted mean square displacement when warm. So the displacements at 298 K are unsettled and may be far off, and those at 0 K and the sums at 50 to 200 K are less sure than the rest.", "The displacements at 0 K are rough, since they rest on long waves that slide layers, chains or molecules past one another.", "The remaining notes are on the crystal's structure and ground state.", "In r²SCAN+rVV10, a gap as narrow as this crystal's is often half the real one, or less."]}, "run_times": {"this_property": ["r²SCAN+rVV10 single point (6 atoms, 480 k-points): 18 s on 4 vCPUs (AMD EPYC).", "r²SCAN+rVV10 single point, 50 runs: from 8 s (6 atoms, 480 k-points) to 29 s (12 atoms, 240 k-points) on 16 vCPUs, summing to 16 min.", "r²SCAN DFPT permittivity and Born charges with their ground state (6 atoms, 288 k-points, 1,152-point k-mesh for the density and further k-points of its own for the field's response): 88 s on 16 vCPUs (AMD EPYC).", "phonopy, phonon spectrum and thermal properties from given force constants (6 atoms): 2 s on 4 vCPUs (AMD EPYC).", "phonopy, phonon density of states from given force constants (6 atoms): 1 s on 4 vCPUs (AMD EPYC).", "phonopy, phonon dispersion from given force constants (6 atoms): 1 s on 4 vCPUs (AMD EPYC).", "Together these used 4.6 vCPU-hours."]}}